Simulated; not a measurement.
{"formula": "ErPt2", "space_group": "Fd-3m", "property": "relaxed structure and ground state", "method": {"name": "rVV10", "program": "VASP 6.6.1", "in_general": "The crystal is relaxed with density functional theory in VASP, a plane-wave PAW code, using rVV10, a nonlocal van der Waals functional, with spin. DFT starts from a learned potential's guess (PET-MAD or PET-OMat) where that lies near the starting structure, and from the starting structure too where the guess goes far. A few collinear magnetic orders are tried wherever a moment survives, and the relaxation keeps the starting symmetry unless such an order lowers it. All this is at 0 K, for perfectly ordered crystals, without zero-point energy, spin–orbit coupling or a Hubbard U. VASP gives the energies, forces and stresses, and our own optimiser moves the atoms and the cell, with the stress corrected for the finite cutoff.", "caveats": ["Holding 4f in the core can leave false steps in formation energy against La and Lu, which keep it in the valence. We haven't measured them in rVV10. A frozen 4f shell overstates the lanthanides' contraction. In our r²SCAN tests against measured cells, insulators' volumes were typically 2% too large with Pr or Nd and 1 to 2% too small with Dy to Tm, against 0.5% too large with Y, La or Lu.", "Our PAW files hold the 4f electrons of Er in the core, as those of a trivalent ion, so its 4f moments and levels are left out unless a method treats that shell by name."]}, "notes": ["Er is calculated as trivalent, with its 4f electrons held in the core, so their moment and levels are left out.", "Holding 4f in the core can leave false steps in formation energy against La and Lu, which keep it in the valence. We haven't measured them in rVV10. A frozen 4f shell overstates the lanthanides' contraction. In our r²SCAN tests against measured cells, insulators' volumes were typically 2% too large with Pr or Nd and 1 to 2% too small with Dy to Tm, against 0.5% too large with Y, La or Lu."], "structure": {"origin_choice": 2, "cell": {"a": 7.732}, "sites": [["Er", "8a", 0.125, 0.125, 0.125], ["Pt", "16d", 0.5, 0.5, 0.5]], "relaxed_in": "rVV10", "starting_structure": "a measured one from the Crystallography Open Database", "before_relaxation": {"space_group": "Fd-3m", "origin_choice": 2, "cell": {"a": 7.575}, "sites": [["Er", "8a", 0.125, 0.125, 0.125], ["Pt", "16d", 0.5, 0.5, 0.5]]}}, "values": {"volume_Å3_per_atom": 19.26, "density_g_per_cm3": 16.02, "formation_energy_eV_per_atom": -1.07, "band_gap_eV": 0.0, "magnetic_order_without_4f_moments": "none"}, "measured": ["Measured at an unlisted temperature: a = 7.575 Å (Transactions of the Metallurgical Society of AIME 236, 1509, 1966; COD 1524291). The relaxed volume is 6.3% larger."], "notes_on_the_results": {"notes": ["Relaxed ErPt₂: space group Fd-3m, 6 atoms in the primitive cell, 19.26 Å³ per atom, 16.02 g/cm³", "Neighbours: Er has 12 Pt at 3.21 Å and 4 Er at 3.35 Å. Pt has 6 Pt at 2.73 Å and 6 Er at 3.21 Å [icosahedron].", "Formation energy: −1.070 eV per atom, from hcp Er (space group P6_3/mmc) and fcc Pt (space group Fm-3m).", "Magnetism: no moments. No lower state came from starting with parallel spins. Er's 4f moment is left out, since its 4f electrons are held in the core.", "Band gap (rVV10): none, so it is a metal. The density of states at the Fermi level, averaged over about 0.1 eV, is 0.64 per eV per atom."]}, "run_times": {"this_calculation": ["VASP, rVV10 single point, 4 runs (6 atoms): from 19 s (6×6×6 k-mesh, light settings) to 37 s (6×6×6 k-mesh, spin-polarised, light settings) on 16 vCPUs (AMD EPYC), summing to 2.0 min.", "The learned potential PET-OMat, finite-difference Hessian to precondition DFT's relaxation (6 atoms): 6 s on 4 vCPUs (AMD EPYC).", "VASP, rVV10 relaxation (6 atoms, 6×6×6 k-mesh, 3 steps): 92 s on 16 vCPUs (AMD EPYC).", "VASP, rVV10 single point with band energies (6 atoms, 7×7×7 k-mesh, bands at 45 k-points): 59 s on 16 vCPUs (AMD EPYC).", "Together these used 73 vCPU-minutes."]}}